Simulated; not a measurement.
{"formula": "V2Pd9Sn", "space_group": "P4/mmm", "property": "magnetic ground state among collinear orders", "method": {"name": "r²SCAN", "program": "dft", "known_error": "On metals of V to Ni other than oxides and halides in our tests, it told rightly whether a magnet has a net moment or is an antiferromagnet in 82 of 96, made strong magnets' net moments 14% too large on average, and gave moments to 13 of 22 that have no magnetic order. Its competing phases and elements may have used any of our builds. Put on one zero, their energies agreed within 0.13 meV per atom in nine of ten, but about one magnetic run in fifty ended in another state."}, "notes": ["The moments are spins alone, and a site's is that within a sphere whose radius is about 0.4 of its atom's shortest bond.", "A label such as Pd3 counts that element's sites, in the structure's order.", "The values with spin–orbit coupling rest on a further run, with no atom moved and the spins started along c. All the others leave it out.", "Plain r²SCAN's moments in the antiferromagnetic metals that we tested were about right where the measured ones are large, but 1 to 2 μB too high where those are about 2 μB or less. Plain r²SCAN also gives moments, small or large, to many metals that have no magnetic order."], "caution": "Some of these results are doubtful; see the notes after them.", "values": {"magnetic_order": "antiferromagnetic", "kind_of_order_is_decided_in_this_method": true, "net_moment_μB_per_formula_unit": 0.0, "site_moments_μB": {"V": [1.68, -1.68], "Pd3": [0.07, -0.07], "Pd4": [0.04, -0.04]}, "with_spin_orbit": {"sizes_of_spin_moments_μB": {"V": 1.68}}, "without_it_on_the_same_k_points": {"sizes_of_spin_moments_μB": {"V": 1.68}}, "list_of_orders": [{"order": "spins opposed in all of the V–V pairs at 3.82 Å, all at 3.92 Å and none at 7.93 Å", "energy_meV_per_magnetic_atom": -100}, {"order": "the ground state's order (spins opposed in all of the V–V pairs at 3.82 Å, none at 3.92 Å and all at 7.93 Å)", "energy_meV_per_magnetic_atom": -94}, {"order": "spins opposed in none of the V–V pairs at 3.82 Å, all at 3.92 Å and none at 7.93 Å", "energy_meV_per_magnetic_atom": -82}, {"order": "spins opposed in all of the V–V pairs at 3.82 Å, none at 3.92 Å and none at 7.93 Å", "energy_meV_per_magnetic_atom": -82}, {"order": "parallel spins", "energy_meV_per_magnetic_atom": 0}]}, "structure": {"cell": {"a": 3.914, "c": 11.805}, "sites": [["V", "2g", 0, 0, 0.335], ["Pd", "1c", 0.5, 0.5, 0], ["Pd", "2e", 0, 0.5, 0.5], ["Pd", "2h", 0.5, 0.5, 0.3368], ["Pd", "4i", 0, 0.5, 0.1748], ["Sn", "1a", 0, 0, 0]], "relaxed_in": "r²SCAN", "starting_structure": "a calculated one from the Alexandria database"}, "ground_state": {"method": "r²SCAN", "program": "dft", "energy_above_hull_meV_per_atom": 7}, "notes_on_the_results": {"notes": ["By their coarse meshes of k-points, the list's energies can be several meV off.", "Spins are opposed in all of the V–V pairs at 3.90 Å and in none at 3.91 Å. The spins form alternating (001) layers, 3.9 to 7.9 Å apart.", "This is the lowest state found from 13 collinear starts. The list's distances and energies, per V, are from rougher runs with fewer k-points, on the structure relaxed from parallel spins. With the two compared states relaxed and with the full k-points, this state lies 96 meV per V below parallel spins. The order that is lowest in the list was relaxed too, and ended clearly higher. The list leaves out further states, from −76 up."]}}